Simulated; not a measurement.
{"formula": "ScAgZn11", "space_group": "C2/m", "property": "optical response and colour of a metal", "method": {"name": "r²SCAN", "program": "dft", "known_error": "In our tests on 21 metals, its reflectance near 633 nm missed the measured one by 4 percentage points in the median, but by 19 to 28 in copper, TiN and AuAl₂, and in an earlier test by 38 in VN."}, "notes": ["The spectrum is that of independent particles, without local fields or spin–orbit coupling. The free electrons' damping isn't calculated, but taken as 0.1 eV. The transitions between bands are smeared by 0.1 eV, and their lifetimes, which would smooth peaks and dips, are left out.", "A reflectance is a flat surface's at normal incidence, and the colour is that of its mirror reflection in daylight. They and ε are means over polarisations. The film is free-standing and has that mean ε, and the sunlight is AM1.5G. The sphere is far smaller than the wavelength, and a value for a range is a mean over photon energy. The dip is the lowest clear local minimum from 390 to 750 nm, and its place is only rough.", "The lowest plasmon is taken as the first energy at which ε₁ rises through zero with an ε₂ under 2, or under 5 if that zero is sharp. The strongest peak of energy loss can lie far higher. Over 8 eV ε₁ often grazes zero, so the plasmon can be many eV wide, and another zero could have counted. Its energy hasn't been tested against measurement."], "structure": {"cell": {"a": 5.116, "b": 12.36, "c": 6.698, "beta": 112.29}, "sites": [["Sc", "2a", 0, 0, 0], ["Ag", "2c", 0, 0, 0.5], ["Zn", "2d", 0, 0.5, 0.5], ["Zn", "4e", 0.25, 0.25, 0], ["Zn", "8j", 0.0981, 0.3925, 0.2101], ["Zn", "8j", 0.1799, 0.1776, 0.3495]], "relaxed_in": "r²SCAN", "starting_structure": "a calculated one from the Alexandria database"}, "values": {"unscreened_plasma_energy_of_free_electrons_eV": 5.67, "least_unscreened_plasma_energy_over_polarisations_eV": 5.13, "polarisation_of_plasmon_and_onset": "in the direction in which the crystal conducts best", "lowest_plasmon_eV": 12.16, "interband_onset_eV": null, "reflectance_percent": {"450 nm": 65, "550 nm": 60, "633 nm": 62, "650 nm": 62}, "permittivity_at_633_nm": {"ε1": -4.2, "ε2": 26}, "dip_in_reflectance": {"wavelength_nm": 560, "reflectance_percent": 60}, "interband_ε2": {"0.5 eV": 84, "0.75 eV": 54, "1 eV": 43, "1.25 eV": 29, "1.5 eV": 25, "2 eV": 25, "3 eV": 21, "5 eV": 3.9}, "plasmonic_quality_−ε1/ε2_at_633_nm": 0.16, "colour_CIELAB": {"L*": 82, "a*": 2, "b*": -4, "C*": 5}, "sunlight_absorbed_by_an_opaque_piece_percent": 32, "daylight_through_a_10_nm_film_percent": 16, "width_of_hyperbolic_range_eV": 0.0, "absorption_of_a_small_sphere_in_water_um2_per_um3": {"400 to 700 nm": 10, "700 to 1350 nm": 4.0}, "mean_interband_ε2_from_800_to_2500_nm": 43}, "ground_state": {"method": "r²SCAN", "program": "dft", "energy_above_hull_meV_per_atom": 27, "magnetic_order": "none"}, "notes_on_the_results": {"notes": ["The free electrons' plasma energy is 5.67 eV (6.5 at 7° from a, 5.2 nearly perpendicular to the ab plane and 5.1 along b). The plasmon is given for light polarised in the direction in which the crystal conducts best. With the transitions between bands, the lowest plasmon lies at 12.16 eV, where that polarisation's ε₁ rises through zero and ε₂, with the free electrons' part, is 0.86.", "For light polarised in the direction in which the crystal conducts best, the ε₂ of the transitions between bands is already over 1 at 0.3 eV, the lowest energy that is looked at, so no onset is given. A clear window, in which it stays under 1 just above the plasmon, is looked for only where the plasmon lies under 5 eV.", "At 633 nm, depending on the polarisation, the reflectance runs from 60 to 63%, a contrast of 3 points.", "The absorption of a small sphere of it in water has no strong, clear peak between 0.5 and 5 eV, but rises to 67 μm² per μm³ by 5 eV. The sphere's plasmon needs ε₁ near −3.5 and a small ε₂.", "From 1.59 eV to 1.83 eV, ε₁ is negative for one polarisation and positive for another, and that is the widest of several such stretches. But to count as hyperbolic it has to be larger in size than ε₂ in both, and no such range is 0.05 eV wide. Within that stretch it comes nearest at 1.68 eV, where ε is −14 + 21i at 3° from a and 1.2 + 29i along b."]}, "run_times": {"this_property": ["r²SCAN single point with independent-particle optics (13 atoms, 375 k-points, 149 bands, k·p interpolation between the k-points): 61 s on 16 vCPUs (AMD EPYC)."]}}